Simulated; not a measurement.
{"material": "amorphous SiO₂/largely crystalline HfO₂ with an oxide layer of 50% La and 50% Na", "family": "dipole layers between amorphous silica and largely crystalline hafnia", "design": {"dopant": "Na", "codopant": "La", "share": 50}, "added_cations_1e14_per_cm2": {"La": 3.63, "Na": 3.63}, "method": "Learned potentials made this structure. NEP89 quenched the two films, and PET-MAD relaxed them, and then, with every mass set to 25 u, melted the middle of the stack at 5000 K, held it at 3200 K for 4.5 ps, cooled it to 1400 K in 9 ps and then to 100 K, and relaxed it. r²SCAN at 500 eV (PAW, Γ point, dipole correction) then relaxed it for up to 12 steps, towards 0.12 eV/Å. Atoms tagged 0 stayed where the potentials put them, and those tagged 2 moved as one body. The undoped stacks' and crystalline oxides' values were calculated beforehand in the DFT code, with the same PAW files. A threshold shift is the vacuum step of a blank, which is the same stack with a layer of HfO₂, less this stack's.", "check_against_measurements": "This method missed its check: for six elements, differences between mean shifts were 0.32 V off, where 0.25 was allowed and predicting no change gives 0.44. That supports a large change's direction, and not its size. The other quantities are unchecked. No measured shift was compared for Na.", "limits": "There is no silicon channel, gate metal or fixed charge, and the layer was put at the interface by hand. The potentials have no explicit long-range electrostatics. PET-MAD's energies favour large dipoles more than r²SCAN's do, so it probably exaggerates differences between layers. The slab's free faces can set its gap. The melt's height is fixed by an assumed volume for each oxide, which the added thickness mostly repeats.", "note": "This is one small glass. Its step scatters from glass to glass by 0.6 to 1.2 V, depending on the layer, so only the mean of many is a prediction. A state's shares are as the DFT code divides it among the atoms, and another division would give other shares.", "zero_of_the_shifts": "The blank only adds HfO₂ to HfO₂, which should shift nothing, yet its vacuum step lies 0.26 ± 0.05 V from that of the stack with no layer, for an unknown cause. So the zero of these shifts is unsure by about that much, and those from the blank were mostly more negative than the measured ones.", "threshold_shift_of_all_cells_V": {"mean": -1.167, "standard_error": 0.083, "cells": 125, "mean_from_the_stack_with_no_layer": -0.897}, "r2SCAN": {"vacuum_step_hafnia_less_silica_eV": -0.996, "slab_gap_eV": 3.746, "highest_filled_state_shares": {"O": 0.93, "Si": 0.05, "Hf": 0.0, "Na": 0.01, "La": 0.01}, "lowest_empty_state_shares": {"O": 0.41, "Si": 0.0, "Hf": 0.54, "Na": 0.0, "La": 0.05}, "threshold_shift_V": -0.829, "largest_force_left_eV_per_angstrom": 0.173, "dopants": {"La": {"effective_coordination_number": 5.48, "oxygen_bond_angstrom": 2.418, "share_of_its_oxygens_on_Si": 0.3, "share_of_its_oxygens_on_Hf": 0.7}, "Na": {"effective_coordination_number": 4.33, "oxygen_bond_angstrom": 2.376, "share_of_its_oxygens_on_Si": 0.38, "share_of_its_oxygens_on_Hf": 0.69}}, "Si_O_Si_bridges": 45, "oxygens_on_one_Si": 6, "O_O_bonds": 0}, "structure_from_the_learned_potentials": {"cell_angstrom": [10.5, 10.5, 29.0], "elements": "O Si O O O O O O Si Si O O O Si O O O Si O O Si O O O Si Si O Si Si Si Si O O O O O O Si Si O Si O Si O O O O O Si Si O O O Si O O O Si O O Si O Si O O Si Si O O O O O Hf O O O Hf O O O O O O O O O Hf O Hf O O O O O O O Hf O O O O O Hf O Hf O O O Hf O Hf Hf Hf O O O Hf O Hf Hf O O O Hf Hf O Hf O Hf O O Hf O O O Hf O Hf Hf Hf O Hf O O Na La O Na O Na O O La O La La Na O O O", "tags": "1100001100011111010100011011000110001000100101011100010010010101011010002121112222112222121221221112211112122222121211112112212221221111121221111111111111111111", "positions_angstrom": [[9.445, 3.304, 12.257], [0.755, 1.216, 9.468], [7.84, 9.416, 5.856], [8.157, 5.403, 7.645], [1.144, 0.239, 6.103], [3.814, 4.537, 5.843], [6.703, 8.539, 10.368], [6.806, 0.743, 9.862], [5.002, 1.686, 6.378], [2.759, 5.348, 6.806], [5.724, 2.92, 5.632], [3.054, 10.136, 12.593], [4.516, 9.869, 10.291], [4.019, 9.145, 11.704], [7.319, 4.552, 11.72], [6.085, 6.685, 12.387], [7.448, 3.324, 9.154], [8.925, 4.801, 11.659], [1.737, 1.59, 8.225], [9.298, 0.114, 12.02], [8.158, 5.497, 6.018], [0.932, 2.723, 5.905], [3.029, 6.828, 6.224], [9.262, 4.949, 10.062], [9.585, 9.096, 11.889], [9.995, 9.21, 8.908], [9.88, 8.546, 10.362], [0.542, 2.977, 11.892], [6.322, 9.556, 6.422], [4.019, 7.942, 6.84], [8.679, 4.283, 8.696], [5.304, 5.561, 10.18], [9.561, 5.839, 12.665], [1.177, 5.092, 6.705], [6.14, 9.698, 8.04], [0.122, 8.522, 5.86], [1.085, 1.674, 12.734], [4.744, 5.787, 8.702], [5.435, 4.437, 6.087], [9.903, 0.354, 8.958], [5.872, 5.252, 11.662], [5.652, 0.36, 5.762], [0.051, 3.935, 6.483], [5.762, 1.73, 13.217], [9.838, 3.474, 7.877], [5.466, 2.702, 10.591], [8.956, 8.503, 7.896], [1.701, 0.391, 10.524], [2.292, 0.907, 11.954], [6.275, 2.194, 9.284], [4.578, 7.365, 8.277], [5.369, 8.294, 6.008], [9.338, 4.465, 5.529], [6.646, 8.165, 11.959], [8.583, 6.984, 5.618], [2.973, 9.179, 6.749], [0.444, 2.579, 10.308], [1.333, 9.26, 6.706], [5.412, 1.902, 7.924], [1.313, 4.288, 12.386], [9.041, 8.372, 6.274], [5.451, 9.112, 12.59], [1.845, 1.586, 6.605], [8.17, 8.276, 12.417], [5.596, 4.886, 7.649], [4.911, 2.591, 12.129], [6.013, 9.812, 9.625], [3.397, 1.702, 6.195], [0.17, 8.409, 12.893], [3.217, 5.222, 8.389], [0.969, 8.95, 8.263], [6.674, 5.241, 5.388], [6.431, 7.851, 23.186], [4.839, 10.199, 16.16], [10.388, 6.112, 23.559], [3.68, 6.208, 19.975], [6.234, 0.36, 14.964], [5.7, 1.146, 18.632], [2.33, 9.608, 23.606], [5.134, 9.6, 23.555], [2.648, 4.353, 21.782], [10.429, 4.364, 21.596], [3.358, 9.425, 19.817], [5.8, 6.319, 16.486], [2.33, 6.103, 23.6], [7.904, 0.854, 21.795], [6.43, 0.852, 23.182], [7.576, 9.605, 23.612], [9.992, 4.587, 19.426], [10.435, 0.855, 21.599], [3.65, 4.875, 17.708], [10.38, 2.616, 23.55], [2.654, 0.853, 21.791], [0.72, 8.98, 18.988], [5.185, 7.845, 21.597], [7.907, 7.858, 21.801], [8.574, 2.36, 17.373], [5.649, 8.481, 18.632], [8.259, 5.668, 15.312], [5.177, 4.35, 21.589], [2.324, 2.608, 23.601], [7.092, 9.197, 14.762], [7.377, 7.766, 19.594], [1.182, 5.838, 19.352], [2.271, 5.859, 16.253], [10.437, 7.869, 21.606], [1.692, 3.882, 16.12], [7.901, 4.359, 21.789], [3.768, 6.102, 22.072], [7.571, 2.605, 23.601], [9.019, 6.108, 22.085], [1.18, 4.357, 23.179], [2.114, 7.789, 19.552], [5.183, 0.847, 21.594], [0.666, 6.348, 15.176], [5.133, 6.096, 23.551], [4.4, 10.373, 18.136], [10.033, 1.009, 18.094], [7.622, 5.643, 17.167], [4.808, 6.678, 18.157], [5.129, 2.603, 23.548], [6.987, 3.702, 17.45], [2.663, 0.956, 17.655], [1.186, 7.858, 23.189], [1.181, 0.857, 23.184], [8.489, 9.407, 19.846], [3.77, 9.604, 22.078], [7.576, 6.101, 23.61], [9.014, 2.608, 22.076], [3.354, 6.194, 14.739], [10.386, 9.616, 23.57], [3.764, 2.604, 22.071], [3.803, 2.842, 19.984], [8.317, 7.6, 17.804], [10.0, 2.389, 15.975], [9.628, 9.501, 18.055], [10.037, 9.258, 16.212], [6.426, 4.352, 23.177], [1.208, 2.189, 17.164], [9.023, 9.608, 22.09], [2.655, 7.856, 21.794], [2.745, 4.396, 19.399], [1.129, 3.214, 18.891], [9.433, 4.5, 17.517], [5.132, 4.697, 14.957], [9.087, 7.926, 14.761], [3.351, 7.715, 11.618], [5.114, 7.872, 14.887], [4.926, 4.228, 12.539], [1.448, 0.643, 19.824], [8.723, 2.946, 19.661], [2.88, 7.44, 17.657], [6.181, 3.125, 19.606], [3.41, 2.084, 11.898], [1.677, 6.609, 12.794], [10.078, 4.334, 14.722], [7.868, 1.637, 11.859], [7.461, 1.269, 16.162], [8.867, 6.147, 20.005], [6.429, 5.891, 19.07]]}, "structure_after_r2SCAN": {"cell_angstrom": [10.5, 10.5, 29.0], "elements": "O Si O O O O O O Si Si O O O Si O O O Si O O Si O O O Si Si O Si Si Si Si O O O O O O Si Si O Si O Si O O O O O Si Si O O O Si O O O Si O O Si O Si O O Si Si O O O O O Hf O O O Hf O O O O O O O O O Hf O Hf O O O O O O O Hf O O O O O Hf O Hf O O O Hf O Hf Hf Hf O O O Hf O Hf Hf O O O Hf Hf O Hf O Hf O O Hf O O O Hf O Hf Hf Hf O Hf O O Na La O Na O Na O O La O La La Na O O O", "tags": "1100001100011111010100011011000110001000100101011100010010010101011010002121112222112222121221221112211112122222121211112112212221221111121221111111111111111111", "positions_angstrom": [[9.409, 3.47, 12.254], [0.712, 1.266, 9.466], [7.84, 9.416, 5.856], [8.157, 5.403, 7.645], [1.144, 0.239, 6.103], [3.814, 4.537, 5.843], [6.599, 8.559, 10.312], [6.775, 0.767, 9.874], [5.002, 1.686, 6.378], [2.759, 5.348, 6.806], [5.724, 2.92, 5.632], [2.968, 10.219, 12.557], [4.434, 9.997, 10.193], [3.867, 9.25, 11.565], [7.279, 4.606, 11.686], [6.083, 6.774, 12.351], [7.448, 3.324, 9.154], [8.872, 4.906, 11.576], [1.737, 1.59, 8.225], [9.288, 0.356, 11.741], [8.158, 5.497, 6.018], [0.932, 2.723, 5.905], [3.029, 6.828, 6.224], [9.248, 5.024, 10.007], [9.469, 9.323, 11.805], [9.995, 9.21, 8.908], [9.829, 8.571, 10.372], [0.492, 3.131, 11.832], [6.322, 9.556, 6.422], [4.019, 7.942, 6.84], [8.679, 4.283, 8.696], [5.291, 5.596, 10.173], [9.41, 6.077, 12.486], [1.177, 5.092, 6.705], [6.14, 9.698, 8.04], [0.122, 8.522, 5.86], [1.048, 1.857, 12.714], [4.744, 5.787, 8.702], [5.435, 4.437, 6.087], [9.903, 0.354, 8.958], [5.852, 5.344, 11.654], [5.652, 0.36, 5.762], [0.051, 3.935, 6.483], [5.704, 1.967, 13.326], [9.838, 3.474, 7.877], [5.469, 2.743, 10.622], [8.956, 8.503, 7.896], [1.675, 0.489, 10.535], [2.234, 1.032, 11.965], [6.257, 2.214, 9.299], [4.578, 7.365, 8.277], [5.369, 8.294, 6.008], [9.338, 4.465, 5.529], [6.526, 8.277, 11.91], [8.583, 6.984, 5.618], [2.973, 9.179, 6.749], [0.356, 2.638, 10.268], [1.333, 9.26, 6.706], [5.412, 1.902, 7.924], [1.254, 4.5, 12.108], [9.041, 8.372, 6.274], [5.263, 9.14, 12.469], [1.845, 1.586, 6.605], [8.005, 8.636, 12.4], [5.596, 4.886, 7.649], [4.866, 2.724, 12.148], [5.954, 9.867, 9.603], [3.397, 1.702, 6.195], [0.0, 8.719, 12.893], [3.217, 5.222, 8.389], [0.969, 8.95, 8.263], [6.674, 5.241, 5.388], [5.685, 8.509, 22.928], [4.368, 10.692, 16.032], [9.641, 6.77, 23.302], [2.998, 6.864, 19.723], [5.985, 0.813, 15.168], [4.97, 1.858, 18.401], [1.583, 10.266, 23.349], [4.388, 10.258, 23.298], [1.902, 5.011, 21.525], [9.682, 5.022, 21.338], [2.652, 10.067, 19.556], [5.114, 6.936, 16.266], [1.584, 6.76, 23.343], [7.157, 1.512, 21.537], [5.683, 1.509, 22.925], [6.829, 10.262, 23.354], [9.355, 5.293, 19.193], [9.688, 1.513, 21.341], [3.096, 5.431, 17.539], [9.633, 3.273, 23.292], [1.907, 1.511, 21.534], [-0.042, 9.595, 18.711], [4.438, 8.503, 21.34], [7.16, 8.516, 21.544], [8.001, 2.985, 17.366], [5.021, 9.107, 18.434], [7.667, 6.342, 15.057], [4.431, 5.008, 21.332], [1.577, 3.265, 23.344], [6.718, 9.688, 14.703], [6.801, 8.415, 19.297], [0.501, 6.51, 19.17], [1.807, 6.344, 16.014], [9.69, 8.527, 21.349], [1.127, 4.4, 15.888], [7.154, 5.017, 21.532], [3.022, 6.76, 21.815], [6.824, 3.262, 23.343], [8.272, 6.766, 21.828], [0.434, 5.014, 22.921], [1.386, 8.456, 19.241], [4.437, 1.505, 21.337], [0.153, 6.859, 15.114], [4.386, 6.754, 23.294], [3.767, 10.98, 17.951], [9.59, 1.718, 18.052], [6.958, 6.278, 16.863], [4.17, 7.332, 17.973], [4.382, 3.261, 23.29], [6.376, 4.236, 17.003], [2.077, 1.531, 17.407], [0.44, 8.516, 22.932], [0.434, 1.515, 22.926], [7.799, 10.084, 19.591], [3.023, 10.262, 21.82], [6.829, 6.759, 23.352], [8.267, 3.266, 21.818], [2.85, 6.585, 14.448], [9.639, 10.274, 23.312], [3.018, 3.262, 21.814], [3.071, 3.474, 19.74], [7.692, 8.246, 17.486], [9.324, 2.954, 15.858], [8.892, 10.327, 17.76], [9.616, 10.106, 16.016], [5.68, 5.01, 22.92], [0.607, 2.733, 16.956], [8.276, 10.266, 21.832], [1.908, 8.514, 21.536], [2.063, 5.051, 19.185], [0.471, 3.925, 18.599], [8.766, 5.196, 17.304], [4.653, 5.169, 14.804], [8.86, 8.513, 14.746], [3.143, 7.863, 11.363], [4.592, 8.471, 14.671], [4.869, 4.36, 12.522], [0.746, 1.225, 19.604], [8.034, 3.611, 19.413], [2.235, 8.002, 17.382], [5.401, 3.871, 19.276], [3.388, 2.176, 11.93], [1.394, 6.851, 12.504], [9.483, 4.913, 14.676], [7.783, 1.784, 11.932], [7.216, 1.263, 16.705], [8.192, 6.816, 19.748], [5.801, 6.477, 18.791]]}, "run_times": ["melt and quench of 2 cells with the learned potential PET-MAD, 64 runs (160 atoms): 2,275 to 6,032 s each on 4 vCPUs (AMD EPYC, Intel Xeon).", "r²SCAN relaxation, 125 runs (160 atoms): 146 to 963 s each on 16 vCPUs (AMD EPYC, Intel Xeon).", "HSE06 single point, 4 runs (160 atoms): 442 to 851 s each on 16 vCPUs (AMD EPYC, Intel Xeon)."]}